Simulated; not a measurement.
{"formula": "Cu2HfTe2S", "space_group": "C2/m", "property": "infrared spectrum", "method": {"name": "r²SCAN, from the harmonic vibrations at Γ and the Born charges", "program": "dft", "known_error": "In our tests of r²SCAN on 200 measured infrared and Raman lines of 41 crystals, half of the frequencies were within 1.6% and nine in ten within 7%, soft ones worst, but no intensity was compared with a measurement."}, "notes": ["By symmetry, the optical modes are 12Ag + 6Bg, seen in Raman spectra alone; and 5Au + 10Bu, seen in infrared spectra alone.", "Only a few kinds of bond are examined in naming a mode's motion, so it may also stretch others.", "The lines are at their harmonic, transverse frequencies. Stability away from Γ wasn't calculated. Intensities are areas, averaged over directions and for a mole of the formula as it's written. A relative one has the largest as 100, and is null where symmetry forbids the line. Brackets give the direction of the field that is absorbed. Only the main shares of the kinetic energy are given.", "The values leave out spin–orbit coupling.", "The remaining notes are on the crystal's structure and ground state.", "r²SCAN puts Cu's and Ag's filled d levels too high, so such a compound's gap is typically 0.6 to 1.1 eV too narrow, and can close."], "structure": {"cell": {"a": 19.547, "b": 3.986, "c": 7.227, "beta": 98.42}, "sites": [["Cu", "4i", 0.0415, 0, 0.1614], ["Cu", "4i", 0.2872, 0, 0.5772], ["Hf", "4i", 0.3608, 0, 0.9498], ["Te", "4i", 0.2505, 0, 0.2161], ["Te", "4i", 0.4209, 0, 0.625], ["S", "4i", 0.083, 0, 0.8789]], "relaxed_in": "r²SCAN", "starting_structure": "a calculated one from the Open Quantum Materials Database"}, "values": {"infrared_active_lines": 15, "strongest_line_cm-1": 270, "its_intensity_km_per_mol": 463, "total_intensity_km_per_mol": 867, "highest_polar_longitudinal_frequency_cm-1": 307, "lines": [{"frequency_cm-1": 39, "symmetry": "Bg", "relative_intensity": null, "raman_active": true, "kinetic_energy": "Te 44%, Hf 29%, Cu 24%"}, {"frequency_cm-1": 54, "symmetry": "Au (∥ b)", "relative_intensity": 1, "raman_active": false, "kinetic_energy": "Te 53%, Cu 45%"}, {"frequency_cm-1": 60, "symmetry": "Ag", "relative_intensity": null, "raman_active": true, "kinetic_energy": "Hf 45%, Te 33%, Cu 15%"}, {"frequency_cm-1": 64, "symmetry": "Bu (⊥ b)", "relative_intensity": 0, "raman_active": false, "kinetic_energy": "Te 43%, Cu 42%"}, {"frequency_cm-1": 76, "symmetry": "Bg", "relative_intensity": null, "raman_active": true, "kinetic_energy": "Hf 46%, Te 32%, Cu 16%"}, {"frequency_cm-1": 77, "symmetry": "Ag", "relative_intensity": null, "raman_active": true, "kinetic_energy": "Te 53%, Cu 38%"}, {"frequency_cm-1": 81, "symmetry": "Au (∥ b)", "relative_intensity": 6, "raman_active": false, "kinetic_energy": "Hf 54%, Cu 20%, Te 20%"}, {"frequency_cm-1": 93, "symmetry": "Bg", "relative_intensity": null, "raman_active": true, "kinetic_energy": "Te 60%, Cu 24%"}, {"frequency_cm-1": 94, "symmetry": "Ag", "relative_intensity": null, "raman_active": true, "kinetic_energy": "Te 56%, Hf 33%"}, {"frequency_cm-1": 100, "symmetry": "Bu (⊥ b)", "relative_intensity": 1, "raman_active": false, "kinetic_energy": "Cu 52%, Te 40%"}, {"frequency_cm-1": 111, "symmetry": "Bu (⊥ b)", "relative_intensity": 0, "raman_active": false, "kinetic_energy": "Cu 47%, Te 33%, Hf 15%"}, {"frequency_cm-1": 116, "symmetry": "Ag", "relative_intensity": null, "raman_active": true, "kinetic_energy": "Cu 76%"}, {"frequency_cm-1": 124, "symmetry": "Ag", "relative_intensity": null, "raman_active": true, "kinetic_energy": "Cu 47%, Te 27%, Hf 24%"}, {"frequency_cm-1": 129, "symmetry": "Au (∥ b)", "relative_intensity": 17, "raman_active": false, "kinetic_energy": "Cu 49%, Te 48%"}, {"frequency_cm-1": 134, "symmetry": "Bu (⊥ b)", "relative_intensity": 5, "raman_active": false, "kinetic_energy": "Cu 51%, Hf 38%"}, {"frequency_cm-1": 140, "symmetry": "Ag", "relative_intensity": null, "raman_active": true, "kinetic_energy": "Cu 54%, Hf 27%, Te 16%"}, {"frequency_cm-1": 146, "symmetry": "Bu (⊥ b)", "relative_intensity": 5, "raman_active": false, "kinetic_energy": "Te 57%, Hf 28%"}, {"frequency_cm-1": 149, "symmetry": "Ag", "relative_intensity": null, "raman_active": true, "kinetic_energy": "Te 68%, Cu 23%"}, {"frequency_cm-1": 154, "symmetry": "Bg", "relative_intensity": null, "raman_active": true, "kinetic_energy": "Cu 72%, Te 28%"}, {"frequency_cm-1": 167, "symmetry": "Ag", "relative_intensity": null, "raman_active": true, "kinetic_energy": "Te 55%, Cu 27%"}, {"frequency_cm-1": 168, "symmetry": "Bu (⊥ b)", "relative_intensity": 5, "raman_active": false, "kinetic_energy": "Cu 50%, Te 44%"}, {"frequency_cm-1": 175, "symmetry": "Bg", "relative_intensity": null, "raman_active": true, "kinetic_energy": "Cu 64%, Te 36%"}, {"frequency_cm-1": 176, "symmetry": "Au (∥ b)", "relative_intensity": 0, "raman_active": false, "kinetic_energy": "Cu 64%, Te 36%"}, {"frequency_cm-1": 178, "symmetry": "Bu (⊥ b)", "relative_intensity": 7, "raman_active": false, "kinetic_energy": "Cu 59%, Te 35%"}, {"frequency_cm-1": 180, "symmetry": "Ag", "relative_intensity": null, "raman_active": true, "kinetic_energy": "Cu 54%, Te 38%"}, {"frequency_cm-1": 195, "symmetry": "Bu (⊥ b)", "relative_intensity": 5, "raman_active": false, "kinetic_energy": "Te 53%, Hf 25%, Cu 20%"}, {"frequency_cm-1": 200, "symmetry": "Ag", "relative_intensity": null, "raman_active": true, "kinetic_energy": "Te 45%, Cu 37%, Hf 15%"}, {"frequency_cm-1": 245, "symmetry": "Bu (⊥ b)", "relative_intensity": 9, "raman_active": false, "kinetic_energy": "S 80%, Cu 18%", "motion": "stretches Cu–S"}, {"frequency_cm-1": 270, "symmetry": "Ag", "relative_intensity": null, "raman_active": true, "kinetic_energy": "S 85%", "motion": "stretches Cu–S"}, {"frequency_cm-1": 270, "symmetry": "Au (∥ b)", "relative_intensity": 100, "raman_active": false, "kinetic_energy": "S 88%"}, {"frequency_cm-1": 272, "symmetry": "Bg", "relative_intensity": null, "raman_active": true, "kinetic_energy": "S 90%"}, {"frequency_cm-1": 297, "symmetry": "Ag", "relative_intensity": null, "raman_active": true, "kinetic_energy": "S 87%", "motion": "stretches Cu–S"}, {"frequency_cm-1": 300, "symmetry": "Bu (⊥ b)", "relative_intensity": 25, "raman_active": false, "kinetic_energy": "S 87%"}]}, "ground_state": {"method": "r²SCAN", "program": "dft", "energy_above_hull_meV_per_atom": 26, "magnetic_order": "none"}, "notes_on_the_results": {"notes": ["The Born charges, as means over directions and each element's atoms, are 0.46 for Cu, 3.72 for Hf, −1.30 for Te and −2.04 for S. A line's dipole needn't follow from the mean Born charges, since their principal values run from −0.01 to 0.82 for Cu, from 2.63 to 5.48 for Hf, from −2.49 to −0.42 for Te and from −3.39 to −0.82 for S."]}, "run_times": {"this_property": ["r²SCAN DFPT Γ-point phonons, permittivity and Born charges with their ground state (12 atoms, 144 k-points, 1,024-point k-mesh for the density and further k-points of its own for the field's response): 2.1 min on 32 vCPUs (Intel Xeon)."]}}